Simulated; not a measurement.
{"formula": "ScPtGe", "space_group": "P-62m", "property": "plasma frequency and Fermi velocity", "method": {"name": "r²SCAN", "program": "The DFT code and BoltzTraP2 26.3.1", "known_error": "In our tests on 28 metals, its plasma frequencies missed the measured ones by 13% in the median and were mostly too high, most of all in the magnets Fe and FeSn, at 1.7 and 2.6 times the measured."}, "notes": ["BoltzTraP2 interpolated the bands from 140 irreducible k-points. The sums over the Fermi surface are at 300 K, without spin–orbit coupling. The plasma frequency is Drude's, unscreened. All electrons are taken to have one mean free path λ, which isn't calculated. Correlations that make electrons heavier are left out."], "caution": "The crystal's structure or ground state is in some doubt; see the notes after the results.", "values": {"plasma_frequency_eV": 2.99, "rms_fermi_velocity_1e5_m_per_s": 4.66, "resistivity_times_mean_free_path_1e-16_ohm_m2": 26.8, "lowest_plasma_frequency_eV": 1.93, "highest_plasma_frequency_eV": 4.4, "resistivity_times_mean_free_path_along_best_axis_1e-16_ohm_m2": 12.8, "resistivity_times_mean_free_path_along_worst_axis_1e-16_ohm_m2": 59.1}, "structure": {"cell": {"a": 6.993, "c": 3.682}, "sites": [["Sc", "3f", 0.3974, 0, 0], ["Pt", "1a", 0, 0, 0], ["Pt", "2d", "1/3", "2/3", 0.5], ["Ge", "3g", 0.7349, 0, 0.5]], "relaxed_in": "r²SCAN", "starting_structure": "a calculated one from the Open Quantum Materials Database"}, "ground_state": {"method": "r²SCAN", "program": "dft", "energy_above_hull_meV_per_atom": 48, "magnetic_order": "none"}, "notes_on_the_results": {"notes": ["The plasma frequency is 1.93 eV in the ab plane and 4.40 along c, with a root mean square of 2.99. On their own k-mesh, these sums have 0.27 states per eV and atom at the Fermi level.", "The resistivity times λ is 59.1 × 10⁻¹⁶ Ω m² in the ab plane and 12.8 along c, with a harmonic mean of 26.8.", "The remaining notes are on the crystal's structure and ground state.", "The crystal lies 48 meV per atom above another structure of this formula, one from the Materials Project in space group Pnma."]}, "run_times": {"this_property": ["r²SCAN single point with band energies (9 atoms, 396 k-points, bands at 56 k-points): 32 s on 4 vCPUs (Intel Xeon).", "r²SCAN single point with band energies, 2 runs (9 atoms, 396 k-points): 14 s (bands at 140 k-points) and 29 s (bands at 320 k-points) on 16 vCPUs (Intel Xeon).", "BoltzTraP2, band interpolation and Boltzmann transport, 2 runs (9 atoms, 5 bands): 3 s (140 irreducible k-points) and 4 s (56 irreducible k-points) on 4 vCPUs (AMD EPYC).", "Together these used 14 vCPU-minutes."]}}